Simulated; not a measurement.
{"material": "amorphous Si₀.₉Al₀.₁O₁.₉₅ on InAs", "family": "amorphous insulators on silicon, germanium and other cubic channels", "design": {"channel": "InAs", "host": "Si", "guest": "Al", "share": 0.1, "nitrogen": 0}, "what": "band alignment of amorphous Si₀.₉Al₀.₁O₁.₉₅ and InAs(001), as the mean of 10 stacks", "method": "A stack is periodic, with two abrupt interfaces on InAs(001), and has no native oxide, interlayer, hydrogen or fixed charge. Both of the channel's faces end in In. The insulator has just enough extra anions to take the electrons of the faces' cut bonds. The insulator was melted and quenched between the faces by the learned potential PET-MAD, with every mass set to 25 u, under restraints that keep the channel whole, its back bonds free of anions, the anions apart and the film unpolarised. Then r²SCAN relaxed it for up to about eight steps at one k-point, with the channel's inner planes held, and lined up the two sides by the potentials at their atoms. The insulator's edges are medians over 6 cells of the glass alone, which PET-MAD quenched and r²SCAN relaxed. They are from PBE0 with 1/ε∞ of exact exchange, in one snapshot of PET-MAD's zero-point and 300 K vibrations. The channel's edges are HSE06's at r²SCAN's lattice, with the valence edge raised as spin–orbit coupling raises r²SCAN's. The code is our DFT code, but for the channel's lattice and spin–orbit shift and the glass's ε∞, which are VASP's. The optical permittivity is from r²SCAN in VASP.", "check_against_measurements": {"summary": "This method failed its check, against internal photoemission from one group on 12 channels and photoemission from seven groups on silicon. Between channels, a change in the insulator's conduction edge over the channel's valence edge was 0.68 eV off (root mean square), where 0.5 was allowed and predicting no change gives 0.70. A change of insulator was 0.69 eV off for electrons, against 0.64, and 0.87 for holes, against 0.92. Without silica, both were about twice as far off as predicting no change. Against internal photoemission, the conduction edges of insulators other than silica lay 0.5 eV too low on silicon, on average, and 0.5 eV too high on germanium. Barriers for holes were 0.7 eV too high on average, and Al₂O₃'s and HfO₂'s on silicon 0.9 to 2.3 eV too high. Nine of the alloy channels weren't compared, SiGe among them. The channel's gap, which the barrier for electrons subtracts, is unchecked, as are the density, the permittivity and the bonds.", "properties": {}}, "caveats": ["The potential feels no long-range field, and it sets where the ions near the interface end up, and so the interface's dipole. Melting eight pairs again in r²SCAN moved their mean barriers by up to 0.7 eV, and the standard errors leave that out.", "A stack has a gap if r²SCAN gives it over 0.3 eV at its one k-point. The others are averaged in, and the mean is unsound if they are the majority.", "By our own rule, a cell is partly crystallised if its cations' strongest Bragg peak is over half a perfect crystal's. Glassy ones have 0.15 to 0.4 of it, and some lie between.", "The hybrid's gaps of these glasses can miss those of real films by about 2 eV either way. Silica's is 9.9 eV against a measured 8.9 (Afanas'ev and Stesmans, 2000)."], "percent_of_stacks_with_a_gap": 100.0, "channel_gap_ev": 0.236, "values": {"electron_barrier_ev": 5.261, "hole_barrier_ev": 3.821, "insulator_gap_ev": 9.318, "density_g_cm3": 2.259, "optical_permittivity": 2.162}, "standard_errors_of_sampling": {"electron_barrier_ev": 0.214, "hole_barrier_ev": 0.219, "insulator_gap_ev": 0.157, "density_g_cm3": 0.031, "optical_permittivity": 0.019}, "standard_deviation_between_stacks_ev": 0.636, "with_the_glass_edges_from": {"r2scan": {"electron_barrier_ev": 4.035, "hole_barrier_ev": 1.18}, "hse06": {"electron_barrier_ev": 4.273, "hole_barrier_ev": 2.061}, "dielectric_dependent_pbe0_at_rest": {"electron_barrier_ev": 5.346, "hole_barrier_ev": 4.019}}, "partly_crystallised_but_counted_with_the_rest": {"stacks": "0 of 10", "cells_of_the_glass": "0 of 6"}, "definitions": "The barrier for holes is the channel's valence edge less the insulator's, and that for electrons is the insulator's conduction edge less the channel's. By our own rule, the glass's valence edge passes over one filled level for every 20 anions, which in oxides usually puts it 0.2 to 0.7 eV under the highest, and with nitrogen can put it further. Its conduction edge passes over up to as many empty levels that are spread over fewer than ten atoms.", "run_times": ["r²SCAN and HSE06 on the channel's crystal in our DFT code (8 atoms): 52 s on 16 vCPUs (AMD EPYC).", "melt, quench and vibrations of the glass with PET-MAD, 6 runs (118 atoms): 2,426 to 2,746 s each on 4 vCPUs (AMD EPYC).", "r²SCAN relaxation of the glass in our DFT code, 6 runs (118 atoms): 82 to 181 s each on 16 vCPUs (AMD EPYC, Intel Xeon).", "levels of the glass in our DFT code, once with HSE06 and twice with dielectric-dependent PBE0, 6 runs (118 atoms): 219 to 574 s each on 16 vCPUs (AMD EPYC, Intel Xeon).", "melt and quench of the insulator on the channel with PET-MAD, 10 runs (274 atoms): 882 to 1,905 s each on 16 vCPUs (AMD EPYC, Intel Xeon).", "r²SCAN relaxation of the stack in our DFT code, 10 runs (274 atoms): 274 to 834 s each on 16 vCPUs (AMD EPYC, Intel Xeon)."]}